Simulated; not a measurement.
{"formula": "Pt12InSn3", "space_group": "P4/mmm", "property": "electric field gradients and quadrupole couplings", "method": {"name": "r²SCAN", "program": "dft", "known_error": "These runs use's own PAW data, which differ from the ground state's."}, "notes": ["The gradients are for atoms at rest. Vzz is the tensor's principal value of largest size. A coupling is the size of eQVzz/h, for the isotope's tabulated quadrupole moment Q (Stone, IAEA, INDC(NDS)-0833, 2021). A site's number counts its element's sites in the structure's order.", "Spin–orbit coupling is left out, which can move the gradients at and beside Pt, In and Sn. In our tests it moved some heavy elements' by next to nothing, and Bi's in Bi₂Se₃ by over half."], "caution": "Some of these results are doubtful; see the notes after them.", "values": {"sites": {"Pt1": {"Vzz_1e21_V_per_m2": -9.53, "asymmetry": 0.0, "Vzz_axis": "along c"}, "Pt2": {"Vzz_1e21_V_per_m2": -16.3, "asymmetry": 0.0, "Vzz_axis": "along c"}, "Pt3": {"Vzz_1e21_V_per_m2": -16.5, "asymmetry": 0.0, "Vzz_axis": "along c"}, "Pt4": {"Vzz_1e21_V_per_m2": -13.3, "asymmetry": 0.01, "Vzz_axis": "at right angles to c"}, "Pt5": {"Vzz_1e21_V_per_m2": -15.9, "asymmetry": 0.02, "Vzz_axis": "at right angles to c"}, "In": {"Vzz_1e21_V_per_m2": 0.39, "asymmetry": 0.0, "isotope": "115In", "quadrupole_coupling_size_MHz": 7.29, "highest_NQR_line_MHz": 1.21}, "Sn1": {"Vzz_1e21_V_per_m2": 0.04}, "Sn2": {"Vzz_1e21_V_per_m2": -0.18, "asymmetry": 0.0}}}, "structure": {"cell": {"a": 4.023, "c": 16.08}, "sites": [["Pt", "1a", 0, 0, 0], ["Pt", "1b", 0, 0, 0.5], ["Pt", "2g", 0, 0, 0.2511], ["Pt", "4i", 0, 0.5, 0.1252], ["Pt", "4i", 0, 0.5, 0.375], ["In", "1c", 0.5, 0.5, 0], ["Sn", "1d", 0.5, 0.5, 0.5], ["Sn", "2h", 0.5, 0.5, 0.2474]], "relaxed_in": "r²SCAN", "starting_structure": "a calculated one from the Alexandria database"}, "ground_state": {"method": "r²SCAN", "program": "dft", "energy_above_hull_meV_per_atom": 0, "magnetic_order": "none"}, "notes_on_the_results": {"notes": ["By Löwdin's projections in the DFT code, Pt2's d orbitals hold 9.07 electrons, and dxy + dx²−y² − (dxz + dyz)/2 − dz² is +0.01, with z along the axis of Vzz; Pt3's d orbitals hold 9.06 electrons, and dxy + dx²−y² − (dxz + dyz)/2 − dz² is +0.02, with z along the axis of Vzz; Pt5's d orbitals hold 9.06 electrons, and dxy + dx²−y² − (dxz + dyz)/2 − dz² is +0.02, with z along the axis of Vzz. These counts move charge from anions to cations, so they compare only between sites with like neighbours, and to about 0.03 electron. A positive imbalance makes Vzz more positive, but uneven p orbitals, which aren't counted, often outweigh it.", "The gradient at Pt1, Pt2, Pt3, Pt4 and Pt5 is what is left of large parts that cancel.", "At In, Sn1 and Sn2, a coarser mesh of k-points may change the gradient by up to a quarter, or by 0.04 × 10²¹ V/m² where it is small.", "We haven't compared a gradient at Pt1, Pt2, Pt3, Pt4 and Pt5 with measurement, so the known error doesn't cover it.", "At Sn1 the asymmetry comes out as 0.00. Only Vzz is given as a value, and it shows only that the gradient is near zero, since in a metal so small a one may be mostly the k-mesh's noise."]}, "run_times": {"this_property": ["r²SCAN single point with electric field gradients (16 atoms, 726 k-points): 62 s on 4 vCPUs (Intel Xeon).", "r²SCAN single point with electric field gradients on a coarser k-mesh as a check (16 atoms, 324 k-points): 32 s on 4 vCPUs (Intel Xeon).", "r²SCAN single point (16 atoms, 864 k-points): 49 s on 16 vCPUs (Intel Xeon).", "Together these used 19 vCPU-minutes."]}}